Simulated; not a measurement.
{"material": "amorphous SiO₂/largely crystalline HfO₂ with an oxide layer of Th, at 10.9×10¹⁴ cations/cm²", "family": "thinner and thicker dipole layers between amorphous silica and largely crystalline hafnia", "design": {"dopant": "Th", "codopant": null, "share": 50, "cations": 12}, "added_cations_1e14_per_cm2": {"Th": 10.88}, "method": "Learned potentials made this structure. NEP89 quenched the two films, and PET-MAD relaxed them, and then, with every mass set to 25 u, melted the middle of the stack at 5000 K, held it at 3200 K for 4.5 ps, cooled it to 1400 K in 9 ps and then to 100 K, and relaxed it. r²SCAN at 500 eV (PAW, Γ point, dipole correction) then relaxed it for up to 12 steps, towards 0.12 eV/Å. Atoms tagged 0 stayed where the potentials put them, and those tagged 2 moved as one body. The undoped stacks' and crystalline oxides' values were calculated beforehand in the DFT code, with the same PAW files. A threshold shift is the vacuum step of a blank, which is the same stack with a layer of HfO₂, less this stack's. The blank's layer has as many cations as this one. What HSE06 adds to the blank is taken from a blank with eight. No cell was tested for whether bonds still join the silica to the hafnia.", "check_against_measurements": "At this dose the method failed its check. With La, Al and Y, mean shifts from the blank were 0.37 V off, where predicting no shift gives 0.29, though the three came out in the measured order. From the stack with no layer, which wasn't the check's zero, they were 0.20 V off. The measured values were interpolated or scaled from other doses, and the other elements and quantities are unchecked at this one. No measured shift was compared for Th.", "limits": "There is no silicon channel, gate metal or fixed charge, and the layer was put at the interface by hand. The potentials have no explicit long-range electrostatics. PET-MAD's energies favour large dipoles more than r²SCAN's do, so it probably exaggerates differences between layers. The slab's free faces can set its gap. The melt's height is fixed by an assumed volume for each oxide, which the added thickness mostly repeats.", "note": "This is one small glass. Its step scatters from glass to glass by 0.6 to 1.2 V, depending on the layer, so only the mean of many is a prediction. A state's shares are as the DFT code divides it among the atoms, and another division would give other shares.", "zero_of_the_shifts": "The blank only adds HfO₂ to HfO₂, which should shift nothing, yet its vacuum step lies 0.41 ± 0.05 V from that of the stack with no layer, for an unknown cause. So the zero of these shifts is unsure by about that much, and those from the blank were mostly more negative than the measured ones.", "threshold_shift_of_all_cells_V": {"mean": -0.515, "standard_error": 0.069, "cells": 127, "mean_from_the_stack_with_no_layer": -0.105}, "r2SCAN": {"vacuum_step_hafnia_less_silica_eV": -1.869, "slab_gap_eV": 3.302, "highest_filled_state_shares": {"Si": 0.02, "O": 0.92, "Hf": 0.0, "Th": 0.06}, "lowest_empty_state_shares": {"Si": 0.0, "O": 0.4, "Hf": 0.5, "Th": 0.09}, "threshold_shift_V": 0.264, "largest_force_left_eV_per_angstrom": 0.248, "dopants": {"Th": {"effective_coordination_number": 5.69, "oxygen_bond_angstrom": 2.339, "share_of_its_oxygens_on_Si": 0.5, "share_of_its_oxygens_on_Hf": 0.44}}, "Si_O_Si_bridges": 37, "oxygens_on_one_Si": 22, "O_O_bonds": 0}, "structure_from_the_learned_potentials": {"cell_angstrom": [10.5, 10.5, 31.0], "elements": "Si Si Si O Si O Si O O O O Si Si Si Si O O Si O Si Si O O Si O Si O O Si O O Si O Si O Si Si O Si Si Si O O O O O O O O Si O O O O Si O O O O O O O O O O O O O O O O O O Hf Hf O O O O O O O O O Hf O O O O O O O O Hf O O O Hf O Hf O O Hf O Hf Hf Hf O O O Hf O O Hf Hf O O Hf O O Hf Hf O O O Hf Hf O O Hf Hf O Hf O O O O Hf Hf O O Hf O O O O Th O O O O O Th O O Th O O Th Th O O Th O O O O Th O O O Th Th Th O O Th O Th O", "tags": "101111000111011101011101101001101000010001110000010101001001000001010111211112112111222122212111221211221122222222112222112121111211212112121221111111111111111111111111111111111111", "positions_angstrom": [[0.452, 5.31, 16.185], [4.583, 10.281, 6.021], [5.727, 8.502, 10.517], [9.175, 9.926, 11.939], [8.592, 0.53, 13.028], [8.38, 3.814, 10.001], [7.96, 3.932, 8.406], [3.571, 0.845, 5.263], [2.392, 4.998, 7.525], [8.713, 4.56, 12.952], [5.934, 7.053, 9.564], [9.832, 8.158, 16.436], [2.43, 1.911, 5.78], [2.182, 0.733, 11.187], [2.265, 5.814, 11.221], [3.035, 0.744, 9.824], [4.439, 0.126, 7.624], [3.659, 2.055, 13.186], [9.932, 1.533, 7.279], [10.05, 2.496, 17.249], [9.871, 10.268, 10.551], [8.823, 6.74, 10.308], [4.771, 2.489, 8.801], [3.144, 8.434, 12.063], [8.439, 8.429, 17.297], [3.667, 1.329, 8.425], [2.951, 6.067, 9.74], [2.744, 3.464, 5.352], [8.448, 7.494, 6.578], [7.498, 10.192, 13.871], [0.589, 0.862, 10.794], [3.612, 7.319, 6.308], [4.047, 8.066, 13.38], [7.721, 10.218, 5.839], [0.664, 5.128, 5.659], [2.115, 6.365, 8.356], [6.062, 6.389, 8.046], [8.722, 1.611, 17.051], [2.249, 4.91, 5.9], [8.604, 1.15, 8.133], [9.87, 1.815, 5.675], [5.92, 3.913, 11.144], [10.389, 8.932, 9.862], [6.215, 9.951, 10.088], [9.361, 3.34, 5.338], [0.924, 1.578, 5.21], [7.606, 2.42, 7.948], [9.434, 7.773, 7.855], [8.337, 8.736, 5.537], [9.889, 7.438, 9.354], [4.711, 6.505, 7.186], [4.122, 8.518, 10.779], [7.852, 10.403, 7.452], [2.384, 8.997, 15.451], [9.651, 4.77, 6.081], [9.295, 4.494, 7.654], [0.664, 6.505, 9.046], [6.132, 10.405, 5.494], [3.072, 6.178, 5.252], [1.196, 5.504, 17.622], [4.128, 8.732, 5.722], [7.008, 7.414, 7.271], [8.808, 6.131, 5.747], [6.715, 4.896, 8.036], [2.352, 7.602, 7.317], [6.985, 6.647, 16.003], [8.712, 0.802, 5.096], [9.944, 3.957, 16.341], [2.51, 1.845, 7.407], [8.899, 0.77, 9.661], [3.385, 5.298, 12.252], [1.953, 7.348, 11.809], [8.595, 1.715, 25.831], [3.179, 7.081, 21.764], [8.473, 10.435, 21.673], [2.028, 8.754, 21.696], [7.19, 1.615, 21.904], [8.565, 3.466, 23.876], [1.935, 6.438, 20.257], [5.78, 1.562, 18.238], [0.91, 8.701, 25.904], [0.475, 8.518, 17.5], [9.865, 0.068, 20.186], [7.087, 6.893, 20.188], [4.719, 5.203, 24.361], [8.598, 8.707, 25.84], [8.562, 10.454, 23.884], [10.283, 2.806, 18.862], [5.839, 3.457, 24.064], [3.349, 1.708, 25.843], [8.568, 6.965, 23.875], [7.218, 8.782, 21.859], [0.595, 6.96, 24.075], [3.178, 3.301, 21.771], [4.508, 1.729, 22.16], [9.668, 8.742, 22.288], [3.35, 8.698, 25.831], [7.309, 6.956, 25.457], [9.888, 9.186, 15.211], [9.975, 5.211, 24.362], [9.736, 7.224, 20.179], [5.704, 5.481, 18.468], [7.303, 3.461, 25.457], [3.316, 6.937, 23.883], [8.458, 7.073, 21.75], [3.162, 10.481, 21.728], [9.975, 8.706, 24.374], [3.309, 10.46, 23.886], [3.31, 3.448, 23.877], [3.348, 5.194, 25.837], [9.975, 1.709, 24.369], [0.908, 1.709, 25.899], [0.905, 5.209, 25.895], [7.306, 10.458, 25.465], [5.793, 8.742, 20.428], [4.166, 5.167, 22.158], [0.587, 3.459, 24.078], [2.06, 10.455, 25.474], [6.159, 8.704, 25.888], [0.588, 10.456, 24.091], [8.148, 3.477, 21.889], [5.786, 5.147, 20.544], [6.154, 5.208, 25.886], [1.976, 0.316, 20.003], [8.595, 5.215, 25.828], [7.239, 6.801, 18.038], [5.816, 1.71, 20.322], [3.653, 4.352, 16.58], [9.722, 1.9, 22.071], [2.058, 6.951, 25.468], [0.626, 1.701, 20.536], [4.568, 6.948, 20.326], [4.718, 1.708, 24.366], [4.492, 8.685, 22.216], [6.156, 1.714, 25.89], [1.965, 1.627, 22.122], [7.07, 3.505, 20.188], [4.726, 8.702, 24.364], [3.782, 9.15, 16.801], [5.834, 10.458, 24.08], [1.444, 5.208, 14.94], [2.059, 3.455, 25.465], [5.841, 6.953, 24.066], [4.488, 3.443, 20.213], [4.793, 1.368, 12.283], [4.163, 7.078, 16.206], [6.117, 1.823, 10.577], [4.644, 10.452, 20.337], [4.112, 3.377, 13.998], [3.007, 8.287, 18.446], [3.176, 1.164, 14.457], [3.28, 0.552, 17.045], [0.905, 8.77, 19.648], [0.834, 1.761, 16.649], [8.019, 1.787, 12.11], [7.241, 10.499, 17.548], [7.176, 10.478, 19.924], [2.382, 9.912, 12.124], [7.112, 5.647, 11.448], [3.505, 6.085, 18.138], [5.622, 9.718, 15.943], [9.931, 1.305, 13.635], [4.4, 2.306, 16.323], [8.685, 5.5, 18.27], [1.548, 3.623, 20.622], [9.605, 5.072, 21.915], [9.902, 6.56, 15.926], [1.141, 0.186, 15.121], [6.284, 5.91, 13.667], [6.469, 7.962, 11.882], [0.974, 4.779, 11.326], [10.494, 5.164, 19.616], [3.608, 5.571, 14.418], [6.224, 8.305, 14.208], [5.977, 8.568, 18.397], [6.425, 3.194, 15.65], [7.714, 4.74, 15.15], [2.329, 2.068, 12.143], [9.978, 3.242, 11.801], [7.051, 5.219, 22.136]]}, "structure_after_r2SCAN": {"cell_angstrom": [10.5, 10.5, 31.0], "elements": "Si Si Si O Si O Si O O O O Si Si Si Si O O Si O Si Si O O Si O Si O O Si O O Si O Si O Si Si O Si Si Si O O O O O O O O Si O O O O Si O O O O O O O O O O O O O O O O O O Hf Hf O O O O O O O O O Hf O O O O O O O O Hf O O O Hf O Hf O O Hf O Hf Hf Hf O O O Hf O O Hf Hf O O Hf O O Hf Hf O O O Hf Hf O O Hf Hf O Hf O O O O Hf Hf O O Hf O O O O Th O O O O O Th O O Th O O Th Th O O Th O O O O Th O O O Th Th Th O O Th O Th O", "tags": "101111000111011101011101101001101000010001110000010101001001000001010111211112112111222122212111221211221122222222112222112121111211212112121221111111111111111111111111111111111111", "positions_angstrom": [[0.568, 5.772, 15.872], [4.583, 10.281, 6.021], [5.762, 8.555, 10.466], [9.112, 10.042, 12.01], [8.677, 0.73, 13.085], [8.369, 3.807, 9.987], [7.96, 3.932, 8.406], [3.571, 0.845, 5.263], [2.392, 4.998, 7.525], [8.67, 4.661, 12.956], [5.942, 7.081, 9.553], [9.913, 8.671, 16.019], [2.43, 1.911, 5.78], [2.151, 0.758, 11.137], [2.371, 5.879, 11.167], [2.978, 0.729, 9.773], [4.439, 0.126, 7.624], [3.695, 2.144, 13.025], [9.932, 1.533, 7.279], [10.296, 2.974, 16.86], [9.812, 10.284, 10.595], [8.8, 6.675, 10.271], [4.771, 2.489, 8.801], [3.201, 8.524, 12.008], [8.488, 8.919, 16.821], [3.667, 1.329, 8.425], [3.01, 6.15, 9.682], [2.744, 3.464, 5.352], [8.448, 7.494, 6.578], [7.625, 10.563, 14.116], [0.554, 0.857, 10.785], [3.612, 7.319, 6.308], [4.176, 8.198, 13.279], [7.721, 10.218, 5.839], [0.664, 5.128, 5.659], [2.115, 6.365, 8.356], [6.062, 6.389, 8.046], [9.023, 2.023, 16.568], [2.249, 4.91, 5.9], [8.604, 1.15, 8.133], [9.87, 1.815, 5.675], [5.945, 3.918, 11.104], [10.29, 8.917, 9.943], [6.274, 9.986, 10.025], [9.361, 3.34, 5.338], [0.924, 1.578, 5.21], [7.606, 2.42, 7.948], [9.434, 7.773, 7.855], [8.337, 8.736, 5.537], [9.869, 7.426, 9.36], [4.711, 6.505, 7.186], [4.155, 8.593, 10.706], [7.852, 10.403, 7.452], [2.458, 9.147, 15.16], [9.651, 4.77, 6.081], [9.295, 4.494, 7.654], [0.674, 6.524, 9.066], [6.132, 10.405, 5.494], [3.072, 6.178, 5.252], [1.341, 5.934, 17.31], [4.128, 8.732, 5.722], [7.008, 7.414, 7.271], [8.808, 6.131, 5.747], [6.715, 4.896, 8.036], [2.352, 7.602, 7.317], [7.231, 6.939, 15.677], [8.712, 0.802, 5.096], [10.03, 4.446, 16.036], [2.51, 1.845, 7.407], [8.866, 0.776, 9.665], [3.632, 5.394, 12.028], [2.05, 7.381, 11.83], [8.747, 2.192, 25.416], [3.343, 7.541, 21.359], [8.623, 10.923, 21.231], [2.207, 9.225, 21.269], [7.344, 2.074, 21.524], [8.717, 3.943, 23.461], [2.056, 6.818, 19.982], [5.812, 1.933, 17.861], [1.062, 9.178, 25.489], [0.449, 9.418, 17.044], [10.057, 0.523, 19.804], [7.249, 7.358, 19.839], [4.871, 5.68, 23.945], [8.75, 9.184, 25.425], [8.714, 10.932, 23.469], [10.422, 3.246, 18.492], [5.991, 3.934, 23.649], [3.501, 2.185, 25.428], [8.72, 7.442, 23.46], [7.396, 9.273, 21.443], [0.747, 7.437, 23.66], [3.349, 3.78, 21.348], [4.676, 2.219, 21.733], [9.844, 9.215, 21.875], [3.502, 9.176, 25.416], [7.461, 7.434, 25.042], [9.995, 9.497, 14.67], [10.127, 5.688, 23.947], [9.894, 7.715, 19.728], [5.935, 5.912, 18.1], [7.455, 3.938, 25.042], [3.468, 7.414, 23.468], [8.648, 7.574, 21.339], [3.323, 10.948, 21.319], [10.127, 9.183, 23.958], [3.461, 10.937, 23.471], [3.462, 3.925, 23.462], [3.5, 5.671, 25.422], [10.127, 2.186, 23.954], [1.06, 2.186, 25.484], [1.057, 5.686, 25.48], [7.458, 10.936, 25.05], [5.963, 9.215, 20.015], [4.36, 5.629, 21.771], [0.739, 3.936, 23.663], [2.212, 10.932, 25.059], [6.311, 9.181, 25.473], [0.74, 10.933, 23.676], [8.298, 3.914, 21.487], [5.984, 5.61, 20.177], [6.306, 5.685, 25.471], [2.146, 0.781, 19.612], [8.747, 5.692, 25.412], [7.429, 7.252, 17.687], [5.979, 2.152, 19.906], [3.765, 4.686, 16.341], [9.882, 2.378, 21.668], [2.21, 7.428, 25.052], [0.802, 2.158, 20.145], [4.733, 7.397, 19.933], [4.87, 2.185, 23.951], [4.666, 9.16, 21.818], [6.308, 2.191, 25.474], [2.135, 2.102, 21.733], [7.223, 3.943, 19.79], [4.878, 9.18, 23.949], [3.841, 9.377, 16.472], [5.986, 10.935, 23.665], [1.54, 5.585, 14.636], [2.211, 3.932, 25.05], [5.993, 7.43, 23.651], [4.626, 3.948, 19.77], [4.83, 1.429, 12.164], [4.425, 7.36, 15.975], [6.212, 1.856, 10.497], [4.801, 10.904, 19.942], [4.019, 3.499, 13.839], [2.999, 8.535, 18.101], [3.286, 1.232, 14.303], [3.134, 0.689, 16.843], [1.058, 9.255, 19.245], [1.192, 2.44, 16.275], [8.05, 1.904, 12.104], [7.319, 11.012, 16.969], [7.348, 10.983, 19.486], [2.399, 9.964, 12.083], [7.038, 5.67, 11.415], [3.682, 6.35, 17.854], [5.595, 10.096, 15.636], [10.048, 1.576, 13.52], [4.233, 2.514, 16.136], [8.814, 5.9, 17.974], [1.735, 4.06, 20.185], [9.768, 5.56, 21.526], [10.108, 7.075, 15.727], [1.243, 0.43, 15.071], [6.18, 5.899, 13.624], [6.523, 8.049, 11.844], [1.095, 4.855, 11.326], [10.645, 5.587, 19.284], [3.752, 5.788, 14.164], [6.338, 8.499, 14.137], [6.131, 9.01, 18.011], [6.378, 3.129, 15.457], [7.634, 4.756, 15.071], [2.33, 2.124, 12.038], [10.02, 3.354, 11.803], [7.218, 5.648, 21.762]]}, "run_times": ["melt and quench of 2 cells with the learned potential PET-MAD, 64 runs (180 atoms): 2,198 to 5,347 s each on 4 vCPUs (AMD EPYC, Intel Xeon).", "r²SCAN relaxation, 127 runs (180 atoms): 214 to 1,680 s each on 16 vCPUs (AMD EPYC, Intel Xeon).", "HSE06 single point, 4 runs (180 atoms): 546 to 1,137 s each on 16 vCPUs (AMD EPYC, Intel Xeon)."]}